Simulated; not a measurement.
{"formula": "Na4Lu(CO3)3F", "space_group": "Cc", "property": "refractive index and optical absorption", "method": {"name": "r²SCAN by independent particles, moved to HSE06's gap, without excitons, local fields, phonons or spin–orbit coupling", "program": "dft", "known_error": "In our tests on 54 crystals with direct gaps over 1.2 eV, it missed the refractive index measured below the gap by 3% on average, while Abbe numbers were about a quarter too high, and absorption near the edge was often only half the measured."}, "notes": ["Local fields, which are strong in a molecule or a molecular ion, would lower the index most along its bonds, and can halve the birefringence, though they hardly changed a carbonate's.", "r²SCAN puts lutetium's filled 4f level too high, so it may form the valence top here or mix into it, where a real crystal's doesn't.", "The onsets share the error of HSE06's gap. In our tests on 19 crystals other than halides to which it gave over 6 eV, HSE06 missed the measured gap, mostly an edge of absorption, by 0.65 eV on average, and was usually too narrow.", "The remaining notes are on the crystal's structure and ground state.", "The gap in r²SCAN is typically 20 to 30% too narrow, by our tests."], "values": {"refractive_index_at_long_wavelengths": 1.56, "electronic_permittivity": 2.44, "refractive_index_at_589_nm": 1.57, "refractive_index_at_589_nm_by_polarisation": {"at 8° from c": 1.5, "along b": 1.61, "nearly perpendicular to the bc plane": 1.62}, "birefringence_at_long_wavelengths": 0.112, "birefringence_at_589_nm": 0.117, "abbe_number": 65, "onset_of_direct_absorption_at_1_per_μm_eV": 6.98, "onset_above_band_gap_eV": 0.38, "onset_of_direct_absorption_at_10_per_μm_eV": 8.31, "direct_absorption_at_589_nm_per_μm": 0, "efficiency_of_an_ideal_solar_cell_0.5_μm_thick_by_direct_absorption_percent": 0.0}, "structure": {"cell": {"a": 7.961, "b": 15.865, "c": 13.767, "beta": 101.15}, "sites": [["Na", "4a", 0, 0.0002, 0], ["Na", "4a", 0.118, 0.3912, 0.8352], ["Na", "4a", 0.1237, 0.4016, 0.581], ["Na", "4a", 0.1285, 0.3788, 0.3386], ["Na", "4a", 0.13, 0.3869, 0.0824], ["Na", "4a", 0.2334, 0.1776, 0.3948], ["Na", "4a", 0.2483, 0.1624, 0.1563], ["Na", "4a", 0.2602, 0.1806, 0.9166], ["Lu", "4a", 0.2498, 0.2069, 0.6444], ["Lu", "4a", 0.4913, 0.4796, 0.2543], ["C", "4a", 0.3512, 0.0129, 0.6764], ["C", "4a", 0.36, 0.0036, 0.9211], ["C", "4a", 0.4242, 0.32, 0.765], ["C", "4a", 0.4404, 0.2994, 0.5303], ["C", "4a", 0.4385, 0.307, 0.0216], ["C", "4a", 0.4449, 0.3047, 0.2639], ["O", "4a", 0.0023, 0.2561, 0.0979], ["O", "4a", 0.0359, 0.1215, 0.2709], ["O", "4a", 0.036, 0.1482, 0.9989], ["O", "4a", 0.0687, 0.1427, 0.5217], ["O", "4a", 0.097, 0.1628, 0.7583], ["O", "4a", 0.1875, 0.0001, 0.1609], ["O", "4a", 0.1957, 0.0127, 0.8882], ["O", "4a", 0.2691, 0.3331, 0.7171], ["O", "4a", 0.2749, 0.2974, 0.5013], ["O", "4a", 0.2918, 0.3227, 0.9717], ["O", "4a", 0.3205, 0.3568, 0.2386], ["O", "4a", 0.4073, 0.0899, 0.6803], ["O", "4a", 0.424, 0.0698, 0.44], ["O", "4a", 0.4291, 0.2314, 0.2943], ["O", "4a", 0.4529, 0.07, 0.9347], ["O", "4a", 0.4538, 0.0488, 0.1866], ["O", "4a", 0.4611, 0.2463, 0.8005], ["O", "4a", 0.4701, 0.2403, 0.0772], ["F", "4a", 0.3146, 0.4997, 0.3507], ["F", "4a", 0.3254, 0.4973, 0.1133]], "relaxed_in": "r²SCAN", "starting_structure": "a calculated one from the Materials Project"}, "ground_state": {"method": "r²SCAN", "program": "dft", "energy_above_hull_meV_per_atom": 0, "magnetic_order": "none"}, "notes_on_the_results": {"notes": ["Every transition is moved up by 1.25 eV, which makes the least direct gap 6.61 eV, as in HSE06. That is also its band gap, to within 0.02 eV.", "The transition across r²SCAN's least direct gap, at Γ, is forbidden or nearly so: its Kane energy 2|p|²/m is under 0.01 eV. The first transition at that point whose mean Kane energy is 1 eV or more lies 1.46 eV higher.", "Direct absorption that is under 1 per μm, but can still matter in a thick piece, begins at the least direct gap of 6.61 eV.", "Some polarisation reaches 1 per μm at 6.95 eV, and at 7.45 eV all of them do, a spread of 0.50 eV. The first polarisation lies at 24° from a and the last nearly perpendicular to the ab plane, 57° apart. In between, the strongest absorption falls back to 1.9 per μm, at 7.24 eV.", "Up to 14 eV, the mean ε₂, smoothed by 0.1 eV, has a peak of 4.7 at 9.0 eV."]}, "run_times": {"this_property": ["HSE06 single point with band energies (72 atoms, 12 k-points, bands at 3 k-points): 92 s on 32 vCPUs (AMD EPYC).", "r²SCAN single point with independent-particle optics (72 atoms, 24 k-points, 481 bands, k·p interpolation between the k-points): 1.9 min on 16 vCPUs (AMD EPYC).", "r²SCAN single point with independent-particle optics (72 atoms, 24 k-points, 1 k-point for the optics, 145 empty bands): 2.0 min on 16 vCPUs (Intel Xeon).", "Together these used 1.8 vCPU-hours."]}}